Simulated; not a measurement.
{"formula": "TiRuIrIn", "space_group": "F-43m", "property": "Seebeck coefficient against doping and temperature", "of": {"carriers": "electrons"}, "method": {"name": "Boltzmann equation at a constant relaxation time, on HSE06's bands with spin–orbit coupling", "program": "The DFT code and BoltzTraP2 26.3.1", "known_error": "In our tests on five undoped semimetals at 300 K, it had the wrong sign in two, and missed the measured coefficients by 8 to 79 μV/K, while it gave another, Fe₂VAl, a false gap of about 1 eV. In later tests with the DFT code on ScAs and WSi₂, whose bands overlap by over 1 eV, it had the right signs, and missed their small coefficients by up to 7 μV/K. Our only test on a doped crystal whose bands overlap by over 0.1 eV in r²SCAN was Cu₃SbSe₄, which is really a semiconductor, and there it missed measured coefficients by up to 370 μV/K. Our tests had bands that were fitted to HSE06's levels at fewer k-points."}, "notes": ["In an intermetallic compound of a transition metal, HSE06 can make the gap far too wide.", "The undoped values hang on the gap, and the coefficient above all on the assumption that electrons and holes have the same relaxation time.", "Each mass is that of one parabolic band with as many electrons and the same conductivity or Seebeck coefficient. Those are of the electrons alone, and count the undoped crystal's own among them.", "While one sign of carrier conducts, the coefficient depends on how the relaxation time changes with energy, and not on its length. The second set of values has scattering in proportion to the density of states, which in doped crystals missed measurements by more, nearly always falling short, and sometimes had the wrong sign.", "Doping only moves the Fermi level in the static crystal's bands, which is crude at 10²¹ per cm³. Phonon drag and polarons are left out, and whether the crystal can be so doped or so heated isn't calculated."], "caution": "Some of these results are doubtful; see the notes after them.", "values": {"net_doping_per_cm3": [1e+18, 1e+19, 1e+20, 1e+21], "seebeck_coefficient_microvolt_per_K": {"300 K": [-432, -466, -272, -88], "600 K": [53, -69, -314, -147], "900 K": [63, 42, -160, -184]}, "seebeck_coefficient_with_scattering_by_density_of_states_microvolt_per_K": {"300 K": [352, -386, -250, -65], "600 K": [249, 261, -31, -107], "900 K": [180, 185, 196, -85]}, "conductivity_over_relaxation_time_1e18_per_ohm_m_s": {"300 K": [0.064, 0.47, 4.7, 42], "600 K": [1.5, 1.4, 4.2, 36], "900 K": [5.6, 5.4, 5.6, 31]}, "undoped_seebeck_coefficient_microvolt_per_K": {"300 K": 99, "600 K": 65, "900 K": 65}, "undoped_seebeck_coefficient_with_scattering_by_density_of_states_microvolt_per_K": {"300 K": 458, "600 K": 247, "900 K": 179}, "undoped_conductivity_over_relaxation_time_1e18_per_ohm_m_s": {"300 K": 0.052, "600 K": 1.5, "900 K": 5.6}, "undoped_carriers_of_each_sign_per_cm3": {"300 K": 3.6e+17, "600 K": 1.1e+19, "900 K": 4.2e+19}, "fermi_level_above_the_conduction_band_bottom_eV": {"300 K": [-0.14, -0.08, -0.02, 0.08], "600 K": [-0.21, -0.19, -0.09, 0.05], "900 K": [-0.26, -0.25, -0.17, 0.01]}, "conductivity_mass_in_electron_masses": {"300 K": [0.6, 0.6, 0.6, 0.67], "600 K": [0.7, 0.7, 0.7, 0.78], "900 K": [0.84, 0.84, 0.84, 0.92]}, "seebeck_mass_in_electron_masses": {"300 K": [3.9, 3.9, 3.8, 3.1], "600 K": [3.2, 3.2, 3.2, 3.0], "900 K": [3.0, 3.0, 3.0, 2.9]}, "highest_power_factor_over_relaxation_time_1e10_W_per_m_K2_s": {"300 K": 45, "600 K": 81, "900 K": 100}, "doping_at_that_power_factor_per_cm3": {"300 K": 3e+20, "600 K": 7e+20, "900 K": 1e+21}, "seebeck_coefficient_at_that_power_factor_microvolt_per_K": {"300 K": -169, "600 K": -171, "900 K": -184}, "gap_of_these_bands_eV": 0.26}, "structure": {"cell": {"a": 6.279}, "sites": [["Ti", "4a", 0, 0, 0], ["Ru", "4c", 0.25, 0.25, 0.25], ["Ir", "4d", 0.75, 0.75, 0.75], ["In", "4b", 0.5, 0.5, 0.5]], "relaxed_in": "r²SCAN", "starting_structure": "a calculated one from the Alexandria database"}, "ground_state": {"method": "r²SCAN", "program": "dft", "energy_above_hull_meV_per_atom": 0, "magnetic_order": "none"}, "notes_on_the_results": {"notes": ["HSE06's levels were calculated at every k-point. A rough fit to them, from r²SCAN's bands, served only to choose the first of those k-points.", "The bands have a gap of 0.26 eV, against an overlap of 0.14 eV in r²SCAN with spin–orbit coupling.", "Within 0.3 eV of their bottom, the conduction bands have minima at X (3 valleys). Valleys with a barrier of under 15 meV between them count as one. Where two bands cross, the interpolation can make the crossing look like a valley.", "The sums count the calculated bands' states within 1.2 eV of the band edges, with BoltzTraP2's limit on the Fermi function's argument (fd._FD_XMAX) set to 60. For the second set, our script finds the mean squared velocity at each energy in bins of 0.005 meV, on up to eight randomly shifted k-meshes.", "BoltzTraP2 interpolated the bands from 264 k-points that symmetry leaves distinct, and misses further points near the edges by about 2 meV. As a check, the sums were repeated with those further points in the interpolation, and on a coarser mesh of the interpolated bands, each time with other random shifts. That changes the given tables of Seebeck coefficients and conductivities by 1% or less, with a coefficient's size taken as at least 86 μV/K and at most 500.", "If the real crystal has a gap, even HSE06 may leave it too narrow or closed, since the structure was relaxed without one, which can move the bonds that set it.", "The undoped crystal's own electrons and holes change the coefficient by 10 μV/K or more up to 10¹⁸ per cm³ at 300 K, up to 10²⁰ at 600 K and up to 10²⁰ at 900 K, and the second set's often at heavier doping and lower temperature too. Those values, of which some even have their sign reversed, hang on the gap, and on giving electrons and holes the same relaxation time.", "The highest power factor is sought among the dopings of 10¹⁷ to 10²¹ per cm³ that give the coefficient the carriers' own sign, and leave the Fermi level within 0.5 eV of the gap. At 900 K it is still rising at one of those limits.", "The remaining notes are on the crystal's structure and ground state.", "The ground state's bands, in r²SCAN, touch or overlap only slightly, and that functional can close a real gap."]}, "run_times": {"this_property": ["r²SCAN+SOC single point with band energies, 2 runs (4 atoms, 1,024 k-points): 27 s (bands at 10 k-points) and 36 s (bands at 35 k-points) on 4 vCPUs (Intel Xeon).", "r²SCAN+SOC single point with band energies, 4 runs (4 atoms, 1,024 k-points): from 10 s (bands at 106 k-points) to 20 s (bands at 129 k-points) on 16 vCPUs, summing to 57 s.", "Gaussian-process model of a hybrid's correction to the bands, 4 runs: 2 to 3 s each on 4 vCPUs (AMD EPYC), summing to 9 s.", "HSE06+SOC single point with band energies, 3 runs (4 atoms, 5×5×5 k-mesh, light settings): from 49 s (bands at 18 k-points) to 82 s (bands at 23 k-points) on 16 vCPUs (Intel Xeon), summing to 3.1 min.", "HSE06+SOC single point with band energies, 5 runs (4 atoms, 5×5×5 k-mesh, light settings): from 55 s (bands at 7 k-points) to 6.9 min (bands at 35 k-points) on 16 vCPUs (Intel Xeon), summing to 14 min.", "BoltzTraP2, band interpolation and Boltzmann transport, 3 runs (4 atoms, 14 bands): from 59 s (296 irreducible k-points) to 2.0 min (264 irreducible k-points) on 4 vCPUs (AMD EPYC), summing to 4.0 min.", "BoltzTraP2, band interpolation and search for valleys (4 atoms, 14 bands, 264 irreducible k-points): 62 s on 4 vCPUs (AMD EPYC).", "Together these used 5.3 vCPU-hours."]}}